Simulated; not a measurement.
{"formula": "Cu6AuGe2", "space_group": "Immm", "property": "Bader charges", "method": {"name": "r²SCAN, with Bader's analysis of the density", "program": "our DFT code", "known_error": "In our tests on over 100 crystals, our DFT code's and VASP's mean charges of an element differed by 0.01 e in the median, and by about 0.3 e at most, in perchlorates, where our DFT code's match a calculation with all the electrons."}, "notes": ["A Bader charge is not an oxidation state: in a salt it's usually smaller, and in an alloy it also counts how the atoms share the space.", "Our own script averages the atoms' charges, and gives any maximum of the density on a bond between two like atoms of a non-metal or metalloid to those atoms.", "Electrons between the atoms, as in an electride, count as an atom's unless the density has a maximum there.", "The values leave out spin–orbit coupling."], "values": {"mean_charges_e": {"Cu": 0.1, "Au": -0.45, "Ge": -0.06}, "mean_basin_volumes_Å3": {"Cu": 11.8, "Au": 18.6, "Ge": 15.4}}, "structure": {"cell": {"a": 2.755, "b": 7.054, "c": 12.4}, "sites": [["Cu", "4g", 0, 0.3298, 0], ["Cu", "8l", 0, 0.1751, 0.174], ["Au", "2b", 0, 0.5, 0.5], ["Ge", "4i", 0, 0, 0.3475]], "relaxed_in": "r²SCAN", "starting_structure": "a calculated one from the Alexandria database"}, "ground_state": {"method": "r²SCAN", "program": "our DFT code", "energy_above_hull_meV_per_atom": 116, "magnetic_order": "none"}, "run_times": {"this_property": ["Our DFT code, r²SCAN single point with Bader charges (9 atoms, 768 k-points): 55 s on 4 vCPUs (Intel Xeon)."]}}